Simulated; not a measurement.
{"formula": "CaSe", "space_group": "Fm-3m", "property": "the optical frequencies, with the atoms that move in each", "method": {"name": "lattice dynamics at Γ, starting from the crystal as relaxed in AM05", "program": "VASP 6.6.1", "run_in": "AM05", "as_run": ["VASP calculated the vibrations at Γ from displacements in AM05, for the relaxed crystal."], "in_general": "The harmonic frequencies at the zone centre of the primitive cell are calculated in the ground state's own method and magnetic order, for a metal or an insulator. They leave out the longitudinal shift, anharmonicity and the rest of the zone, so they can't show that a crystal is stable. Against 15 or more crystals' measurements, r²SCAN's and HSE06's highest frequency was typically 2 or 3% off, more if soft. Our DFT code gives the force constants, or VASP the forces on displaced atoms, from which our own scripts take them. The scripts impose the crystal's symmetry and the acoustic sum rule, and find the modes."}, "notes": ["VASP calculated the vibrations at Γ from displacements in AM05, for the relaxed crystal."], "structure": {"cell": {"a": 5.889}, "sites": [["Ca", "4a", 0, 0, 0], ["Se", "4b", 0.5, 0.5, 0.5]], "relaxed_in": "AM05", "starting_structure": "a measured one from the Crystallography Open Database"}, "values": {"lowest_optical_vibration_at_Γ_in_cm⁻¹": 176, "highest_vibration_at_Γ_without_the_longitudinal_shift_in_cm⁻¹": 176}, "notes_on_the_results": {"notes": ["Optical vibrations at Γ in cm⁻¹: 176 (×3). Its kinetic energy is 66% Ca and 34% Se. In a polar crystal these are the transverse frequencies.", "Each element's frequency in cm⁻¹, if one of its atoms moved in every primitive cell, all in step, with the other atoms held, as a root mean square over sites and directions: Ca 143 and Se 102. The root mean square of all the frequencies at Γ, with the three acoustic ones as zero, is 124 cm⁻¹."]}, "run_times": {"this_calculation": ["VASP, AM05 forces in one displaced cell for Γ phonons, 2 runs (2 atoms, 7×7×7 k-mesh): 41 to 42 s each on 16 vCPUs (AMD EPYC)."]}}